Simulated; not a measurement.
{"formula": "Pt2Ag4Au5", "space_group": "C2/m", "property": "relaxed structure and formation energy", "method": {"name": "r²SCAN", "program": "dft", "known_error": "On alloys and other crystals with few anions or none in our tests, it missed measured formation enthalpies by 0.05 eV per atom and volumes by 1.5% on average. Its competing phases and elements may have used any of our builds. Put on one zero, their energies agreed within 0.13 meV per atom in nine of ten, but about one magnetic run in fifty ended in another state."}, "notes": ["A learned potential took the relaxation's first steps, and DFT finished it. No distortion of lower symmetry was looked for, except any that an order of spins or orbitals brings, so the crystal may be unstable against one.", "The values with spin–orbit coupling rest on a further run, with no atom moved. All the others leave it out.", "The hull is built from a list of measured and predicted phases of these elements, in the same method. Most of those were relaxed by a learned potential and then loosely by DFT, which in a few left the potential's cell as it was.", "In our tests the cohesive energies of 22 transition metals missed by 0.4 eV per atom on average, and a compound carries its elements' errors in proportion.", "The states at the Fermi level are averaged over about 0.1 eV.", "A label such as Ag1 counts that element's sites, in the structure's order.", "The formation energy is relative to fcc Pt, fcc Ag and fcc Au.", "Our list of phases has no other structure of this formula, so none was compared."], "values": {"formation_energy_eV_per_atom": -0.05, "energy_above_hull_meV_per_atom": 19, "cohesive_energy_eV_per_atom": 3.68, "band_gap_eV": 0.0, "states_at_fermi_level_per_eV_per_atom": 0.33, "unenhanced_sommerfeld_coefficient_mJ_per_K2_per_mol_of_atoms": 0.77, "density_g_per_cm3": 16.13, "volume_Å3_per_atom": 16.91, "magnetic_order": "none", "formation_energy_with_spin_orbit_eV_per_atom": -0.046, "band_gap_with_spin_orbit_eV": 0.0, "states_at_fermi_level_with_spin_orbit_per_eV_per_atom": 0.34, "dimensions_of_bonding": 3, "is_polar": false, "nearest_neighbours_Å": {"Pt–Pt": 2.78, "Pt–Ag": 2.84, "Au–Au": 2.85, "Ag–Au": 2.86, "Ag–Ag": 2.87}, "neighbours": {"Pt": "4 Pt (2 at 2.78 and 2 at 2.87 Å), 3 Ag (1 at 2.84 and 2 at 2.87 Å) and 5 Au (2 at 2.86, 2 at 2.89 and 1 at 2.96 Å) [cuboctahedron]", "Ag1": "5 Ag (3 at 2.87 and 2 at 2.88 Å) and 7 Au (2 at 2.89, 4 at 2.90 and 1 at 2.98 Å) [cuboctahedron]", "Ag2": "3 Pt (1 at 2.84 and 2 at 2.87 Å), 6 Au (2 at 2.86, 2 at 2.89 and 2 at 2.93 Å) and 3 Ag at 2.87 Å [cuboctahedron]", "Au1": "4 Au (2 at 2.85 and 2 at 2.87 Å), 4 Pt at 2.89 Å and 4 Ag at 2.89 Å [cuboctahedron]", "Au2": "6 Ag (2 at 2.86 and 4 at 2.90 Å), 5 Au (1 at 2.86, 2 at 2.87 and 2 at 2.89 Å) and 1 Pt at 2.96 Å [cuboctahedron]", "Au3": "5 Au (1 at 2.85, 2 at 2.87 and 2 at 2.89 Å), 2 Pt at 2.86 Å and 5 Ag (2 at 2.89, 2 at 2.93 and 1 at 2.98 Å) [cuboctahedron]"}, "lowest_mixture_of_other_formulas": [{"formula": "AgAu3", "space_group": "Pm-3m", "share_of_atoms": 0.485, "formation_energy_eV_per_atom": -0.06, "structure_is_from": "the Materials Project"}, {"formula": "PtAg", "space_group": "R-3m", "share_of_atoms": 0.364, "formation_energy_eV_per_atom": -0.082, "structure_is_from": "the Materials Project"}, {"formula": "Ag2Au3", "space_group": "P4/m", "share_of_atoms": 0.151, "formation_energy_eV_per_atom": -0.071, "structure_is_from": "OQMD"}], "energy_above_that_mixture_meV_per_atom": 19}, "structure": {"cell": {"a": 12.598, "b": 2.865, "c": 11.843, "beta": 119.52}, "sites": [["Pt", "4i", 0.2738, 0, 0.9146], ["Ag", "4i", 0.3633, 0, 0.5495], ["Ag", "4i", 0.4517, 0, 0.1819], ["Au", "2a", 0, 0, 0], ["Au", "4i", 0.0907, 0, 0.6346], ["Au", "4i", 0.1819, 0, 0.2669]], "relaxed_in": "r²SCAN", "before_relaxation": {"source": "a calculated one from the Alexandria database", "space_group": "C2/m", "cell": {"a": 12.628, "b": 2.901, "c": 11.984, "beta": 119.23}, "sites": [["Pt", "4i", 0.2745, 0, 0.915], ["Ag", "4i", 0.3636, 0, 0.5492], ["Ag", "4i", 0.451, 0, 0.1816], ["Au", "2a", 0, 0, 0], ["Au", "4i", 0.0912, 0, 0.6352], ["Au", "4i", 0.1815, 0, 0.267]]}}, "notes_on_the_results": {"notes": ["No lower state came from starting with parallel or opposed spins."]}, "run_times": {"relaxation_and_ground_state": ["The learned potential PET-MAD, first guess at the structure, which DFT may not use (11 atoms): 9 s on 4 vCPUs (AMD EPYC).", "r²SCAN single point, 4 runs (11 atoms): from 11 s (225 k-points, light settings) to 19 s (216 k-points, light settings) on 4 vCPUs (AMD EPYC), summing to 57 s.", "r²SCAN single point, 9 runs: from 9 s (11 atoms, 225 k-points, spin-polarised, light settings) to 44 s (22 atoms, 120 k-points, spin-polarised, light settings) on 16 vCPUs (AMD EPYC), summing to 3.3 min.", "r²SCAN relaxation (11 atoms, 225 k-points, 7 steps): 18 s on 16 vCPUs (AMD EPYC).", "r²SCAN single point with band energies (11 atoms, 300 k-points, bands at 420 k-points): 30 s on 16 vCPUs (AMD EPYC).", "r²SCAN single point with density of states (11 atoms, 135 k-points, 1,080-point k-mesh for the density of states): 18 s on 16 vCPUs (AMD EPYC).", "r²SCAN+SOC single point with density of states (11 atoms, 135 k-points, 1,080-point k-mesh for the density of states): 57 s on 16 vCPUs (AMD EPYC).", "Together these used 90 vCPU-minutes."]}}